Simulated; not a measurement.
{"formula": "Rb4RhO4", "space_group": "I4/m", "property": "band gap", "method": {"name": "HSE06, without phonons or spin–orbit coupling", "program": "dft", "known_error": "In our one test on a magnet of a 4d or 5d metal HSE06's gap was about 2 eV wider than the measured one, and in 44 magnetic insulators of 3d metals it missed by 0.7 eV on average."}, "notes": ["Whether the gap is direct is judged in the zone of the magnetic cell, which is twice as large as the crystal's primitive cell and folds its bands.", "Excitations within a partly filled d shell can absorb light far below this gap.", "The remaining notes are on the crystal's structure and ground state.", "r²SCAN can choose the wrong magnetic order, or give one to a crystal that really has none."], "caution": "The crystal's structure or ground state is in some doubt; see the notes after the results.", "values": {"band_gap_eV": 2.66, "gap_type": "indirect, but nearly direct", "least_direct_gap_eV": 2.69}, "structure": {"cell": {"a": 8.199, "c": 5.6}, "sites": [["Rb", "8h", 0.2061, 0.4039, 0], ["Rh", "2a", 0, 0, 0], ["O", "8h", 0.0705, 0.777, 0]], "relaxed_in": "r²SCAN", "starting_structure": "a calculated one from the Alexandria database"}, "ground_state": {"method": "r²SCAN", "program": "dft", "energy_above_hull_meV_per_atom": 0, "band_gap_eV": 1.27, "magnetic_order": "antiferromagnetic"}, "notes_on_the_results": {"notes": ["The remaining notes are on the crystal's structure and ground state.", "The ground state leaves out spin–orbit coupling, which is strong on Rh, and can change or remove the moments, and with them the order and any gap."]}, "run_times": {"this_property": ["HSE06 single point with band energies (18 atoms, 24 k-points, bands at 5 k-points, spin-polarised): 45 s on 16 vCPUs (AMD EPYC)."]}}